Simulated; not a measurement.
{"material": "amorphous Al₃₆Na₃₁Si₁₇Zr₁₆ oxide", "nominal_atomic_percent": {"Al": 15.29, "Na": 13.16, "O": 57.54, "Si": 7.22, "Zr": 6.79}, "how_its_cells_were_made": "The learned potential PET-MAD-S 1.6 cooled 6 melts of about 98 atoms (starting temperature 3300 to 3700 K) at 73 to 82 K/ps, with its pressure corrected to DFT's, to 45% of their starting temperature, and then to 300 K in a few ps. VASP, in r²SCAN+rVV10 without spin, then relaxed each glass's atoms and volume at 0 K. Springs kept the hot anions from pairing. So fast a quench leaves more disorder than a real glass has, and the composition may really crystallise or unmix.", "cell": "Number 4 of 6. One cell's values scatter about the glass's.", "atoms_in_the_cell": {"Al": 15, "Na": 13, "O": 57, "Si": 7, "Zr": 7}, "structure": {"method": "A learned potential's quench, last relaxed in r²SCAN+rVV10 by our DFT code.", "cubic_cell_side_angstrom": 10.979, "positions_angstrom": {"Al": [[2.67, 1.13, 5.13], [9.68, 6.01, 2.3], [3.09, 3.78, 3.72], [5.83, 6.9, 8.72], [8.33, 4.45, 4.63], [8.89, 2.73, 2.79], [5.38, 2.59, 8.96], [0.99, 2.54, 1.54], [5.47, 0.44, 6.74], [2.33, 6.94, 7.58], [6.66, 9.65, 8.87], [9.81, 0.32, 2.15], [9.32, 10.47, 9.88], [0.03, 7.72, 9.29], [10.92, 10.42, 4.57]], "Na": [[4.18, 7.97, 0.28], [10.06, 7.2, 5.77], [0.15, 4.64, 8.92], [7.74, 8.11, 0.49], [1.1, 8.28, 1.83], [8.13, 2.1, 6.56], [9.96, 2.47, 10.1], [2.55, 2.52, 8.08], [1.14, 4.41, 5.93], [6.22, 7.37, 5.16], [4.53, 3.5, 0.93], [5.12, 3.7, 5.93], [6.16, 10.9, 3.27]], "O": [[3.76, 0.38, 6.3], [3.11, 8.37, 6.45], [3.58, 9.72, 9.88], [2.03, 1.11, 1.15], [0.4, 6.12, 2.1], [0.71, 10.55, 2.81], [1.71, 0.28, 8.19], [8.88, 4.94, 6.2], [2.71, 5.42, 4.14], [6.16, 8.25, 9.75], [10.05, 8.94, 10.05], [5.99, 1.96, 7.43], [0.62, 8.97, 5.23], [1.55, 8.27, 8.45], [0.32, 2.8, 7.44], [9.56, 10.86, 5.9], [4.9, 6.58, 3.36], [6.5, 2.73, 10.31], [3.12, 0.57, 3.54], [9.95, 6.84, 8.15], [8.16, 8.74, 5.18], [8.11, 1.0, 2.42], [5.26, 10.18, 7.95], [4.81, 3.86, 3.38], [2.2, 5.18, 8.05], [8.39, 3.01, 1.04], [2.97, 6.6, 1.64], [0.78, 6.49, 10.3], [4.05, 6.65, 8.56], [3.01, 9.82, 1.53], [7.21, 8.93, 2.61], [6.22, 5.02, 1.55], [9.29, 7.35, 3.39], [9.68, 0.71, 8.7], [6.83, 5.29, 4.28], [10.55, 1.95, 2.49], [7.96, 9.62, 7.68], [9.56, 0.35, 0.43], [9.34, 4.52, 3.17], [6.66, 5.6, 9.51], [1.37, 6.69, 6.07], [4.03, 1.67, 9.65], [2.62, 7.97, 3.87], [4.54, 4.0, 8.27], [8.89, 4.31, 9.31], [2.86, 2.86, 5.19], [6.74, 6.8, 7.25], [3.33, 4.84, 10.5], [7.49, 10.64, 10.09], [0.98, 0.67, 5.35], [6.82, 10.96, 5.68], [8.17, 2.74, 4.43], [9.53, 10.0, 3.4], [2.21, 3.56, 2.24], [0.6, 3.55, 0.17], [8.76, 6.09, 0.81], [5.47, 0.65, 1.04]], "Si": [[8.47, 8.72, 3.53], [3.26, 6.61, 3.22], [2.22, 10.93, 2.37], [5.76, 5.17, 3.08], [3.55, 5.09, 8.95], [1.9, 8.03, 5.33], [8.12, 10.07, 6.15]], "Zr": [[7.35, 1.21, 0.53], [7.67, 4.65, 0.02], [8.36, 5.71, 7.96], [1.53, 5.33, 0.7], [3.76, 0.29, 0.06], [3.07, 9.88, 7.98], [0.06, 0.94, 7.28]]}}, "density": {"method": "The volume that VASP's r²SCAN+rVV10 gave after the learned potential's quench.", "known_error": "It was 4% from the measured density (root mean square) in 45 oxide glasses and dense films.", "g_per_cm3": 3.07}, "thermal_conductivity": {"method": "Calculated by the harmonic theory of Allen and Feldman, in r²SCAN+rVV10 without spin, by our plane-wave PAW DFT code. That relaxed the cell's atoms again at its volume, to 0.003 eV/Å, and found its force constants by perturbation theory, at 500 eV and Γ. They were interpolated to 4×4×4 wavevectors, with the long-ranged forces of the Born charges. A mode's diffusivity sums its couplings to the others by the heat flux, and we gave that sum's delta function a Gaussian's standard deviation of 1.2 meV, which is four spacings of the lower half of the modes. The modes have Bose–Einstein statistics, and the structure is frozen at every temperature. Anharmonicity, the long free paths of sound waves, any electrons' heat and a film's interfaces are left out.", "known_error": "It usually reads low, and it failed its check on films. For about 55 bulk oxide glasses at room temperature, it gave a median 0.8 of the measured value, and 0.65 to 1.1 for eight in ten. About a quarter of those were measured as diffusivities, which we multiplied by our own heat capacities. For 19 oxide and nitride films the median was 0.8 too, but that range was 0.5 to 1.6, and it predicted the changes between one laboratory's films no better than assuming none. In–Zn and In–Ga–Zn oxides read 0.45 to 0.75, and no oxide of Hf or Zr could be checked. Other temperatures are nearly unchecked, and the cold values can be much lower still, as Si₃N₄'s was at 100 K.", "at_300_k_w_per_m_k": 0.887, "along_x_y_and_z_at_300_k_w_per_m_k": [0.885, 0.889, 0.886], "by_temperature_w_per_m_k": {"100 K": 0.464, "150 K": 0.635, "200 K": 0.75, "250 K": 0.83, "300 K": 0.887, "400 K": 0.96, "500 K": 1.0, "600 K": 1.03}}, "dielectric_response": {"method": "Perturbation theory in r²SCAN+rVV10 by our DFT code, on a shifted 2×2×2 mesh, with the ions' part from the harmonic modes at Γ. One soft mode can dominate that part in a cell.", "known_error": "These weren't themselves checked against measurements. In 356 oxide cells both constants were a median 2% above those of a method in VASP, whose static constant erred by about 25% against measured oxides. That one was 1.6 to 1.8 times too high for five of nine films with much La or Zr, and only 0.4 to 0.6 of the four highest measured constants, those of Nb₂O₅, SrTa₂O₆, LaLuO₃ and a bismuth borate.", "electronic_dielectric_constant": 2.72, "static_dielectric_constant": 8.47, "mean_born_charges_e": {"Al": 2.65, "Na": 1.1, "O": -1.84, "Si": 3.04, "Zr": 4.22}}, "run_times": ["r²SCAN+rVV10 relaxation, perturbation theory with a field and Allen–Feldman sums in our DFT code (99 atoms): 439 s on 16 vCPUs (AMD EPYC)."]}